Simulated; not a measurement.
{"formula": "In2Te3", "space_group": "Cc", "property": "large polarons", "method": {"name": "r²SCAN+rVV10, by Fröhlich's model and Feynman's solution of it, from the band masses, the Born charges and the vibrations at Γ, with the response to a field in r²SCAN", "program": "dft", "known_error": "In our tests on six simple semiconductors and halides, the electrons' coupling lay within 20% of the value that follows from measurements in five (listed by Devreese, arXiv:cond-mat/0004497) and was half of it in CuCl (whose measured phonon we took from memory), and holes, edges of d or f bands and compounds of Pb, Bi or Po weren't tested."}, "notes": ["Spin–orbit coupling is left out. Where an edge is made of the levels of In or Te, other than s levels, it can change that carrier's mass severalfold, and the other values change with the mass.", "Masses are in electron masses, at the polar phonons' energy from each band edge, and α is the Fröhlich coupling. The model leaves out short-range forces, which can trap a carrier whatever its α.", "The remaining notes are on the crystal's structure and ground state.", "Without spin–orbit coupling, a narrow gap in r²SCAN+rVV10 of a compound of Sb, Te, Hg or Tl can be too wide as well as too narrow.", "With spin–orbit coupling a gap in r²SCAN+rVV10 is usually too narrow, so it needn't be nearer the real one than the gap without."], "caution": "Some of these results are doubtful; see the notes after them.", "structure": {"cell": {"a": 13.137, "b": 7.614, "c": 8.373, "beta": 120.33}, "sites": [["In", "4a", 0, 0.0663, 0], ["In", "4a", 0.1612, 0.4068, 0.4978], ["Te", "4a", 0.0127, 0.4236, 0.1094], ["Te", "4a", 0.2194, 0.0806, 0.6531], ["Te", "4a", 0.3605, 0.3752, 0.1109]], "relaxed_in": "r²SCAN+rVV10", "starting_structure": "a calculated one from the Open Quantum Materials Database"}, "values": {"electron_frohlich_coupling": null, "electron_polaron_binding_meV": null, "electron_polaron_mass_m_e": null, "hole_frohlich_coupling": null, "hole_polaron_binding_meV": null, "hole_polaron_mass_m_e": null, "mean_longitudinal_polar_phonon_meV": null}, "ground_state": {"method": "r²SCAN+rVV10", "program": "dft", "energy_above_hull_meV_per_atom": 7, "magnetic_order": "none"}, "notes_on_the_results": {"notes": ["A polar vibration is so soft that the coupling depends on small errors in the forces. The lowest polar one lies at 28 cm⁻¹, and its kinetic energy is 73% Te and 27% In. Adding (2.5 meV)² to the square of each vibration's energy changes the coupling by more than our limit of 8%.", "ε∞ is 8.87 and ε₀ is 13.0, and 1/ε∞ − 1/ε₀, as a mean over directions, is 0.0349. The longitudinal polar modes that screen most lie between 4 and 24 meV. One mean stands for them only roughly. Of all this, only ε∞ counts as a value.", "Electrons, at Γ: the conductivity mass is 0.13, and α uses ⟨√m⟩² = 0.13. Summed over the polar modes, α is 0.42, and with a mean phonon of 14 meV the length √(ħ/2mω) is 47.0 Å. The polaron is bound by 5.7 meV, and its mass is 0.14. None of these numbers for the electrons counts as a value, since they rest on that soft vibration.", "Holes, at Γ: the conductivity mass is 0.35, and α uses ⟨√m⟩² = 0.55. Summed over the polar modes, α is 0.77, and with a mean phonon of 15 meV the length √(ħ/2mω) is 21.7 Å. The polaron is bound by 11.4 meV, and its mass is 0.46. With the band's anisotropy, the coupling is taken to add to the polaron's mass as α = 1.52 would in a round band. By direction and band, the masses run from about 0.12 to 3.3 or more, so one mass stands for them only roughly. None of these numbers for the holes counts as a value, since they rest on that soft vibration.", "With so narrow a calculated gap, ε∞ and a light band's mass can be far off, and the polarons' values with them.", "The remaining notes are on the crystal's structure and ground state.", "The crystal lies 7 meV per atom above another structure of this formula, one from our own calculations in space group Cc too but with its atoms arranged differently."]}, "run_times": {"this_property": ["r²SCAN+rVV10 finite-difference Γ-point phonons with their ground state (10 atoms, 64 k-points): 2.5 min on 16 vCPUs (AMD EPYC).", "r²SCAN DFPT permittivity and Born charges with their ground state (10 atoms, 64 k-points, further k-points of its own for the field's response): 99 s on 16 vCPUs (AMD EPYC).", "r²SCAN+rVV10 single point with band energies (10 atoms, 64 k-points, bands at 105 k-points): 21 s on 16 vCPUs (AMD EPYC).", "Together these used 73 vCPU-minutes."]}}